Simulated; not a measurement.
{"material": "amorphous SiO₂", "defect": "Gd in place of Si", "method": "These results are calculated by density functional theory, in the hybrid HSE06 unless a key names another functional. The film is modelled by 6 periodic cells, with no surface, which were chosen from 12 for a low energy, a wide gap and few dangling bonds. First the learned potential PET-MAD-S 1.6 quenched them from the melt at about 80 K/ps, with springs to keep hot anions from pairing. r²SCAN then aged each by keeping whichever of over 100 local disturbances lowered it, and r²SCAN+rVV10 relaxed it to zero stress. Plain r²SCAN then relaxed its atoms once more. Each site is a random Si atom of a cell. The film only relaxes about the defect, and isn't melted or annealed with it, so an impurity that was there during growth may be bonded otherwise. Our plane-wave PAW DFT code relaxed each charge at fixed volume and spin, first in r²SCAN (500 eV) from distorted starts and from the neighbouring charges' structures, and then in HSE06 (450 eV) from the best of those, at the k-point (¼, ¼, ¼), with Γ too for the band edges. Spin–orbit coupling and zero-point motion are left out. Charged cells have Kumagai and Oba's correction, and vertical levels that of Gake et al., both in our own code, with the film's dielectric constants from perturbation theory in r²SCAN, at Γ in one to three of its cells.", "known_error": "In our tests, mostly on vacancies, H and main-group guests in oxides and nitrides, a site's thermodynamic level in HSE06 moved by 0.05 eV in VASP at the same structures (root mean square), by 0.2 in a cell four times as large, and by 0.2 with 60% more starts, which moved a mean of six sites by 0.1. Most hardly moved, and a few by 1 eV or more. Those starts moved HSE06's vertical levels by 0.4 eV, and formation energies in both HSE06 and r²SCAN by 0.2, apart from two sites in Si₃N₄. Where we compared them, HSE06's gaps of such cells lay from about 1.5 eV under measured ones (SiO₂ and AlN) to about 1 over (Nb₂O₅), so whether a level near an edge is in a real film's gap isn't settled.", "check_against_measurements": "In HSE06, eleven vertical levels in amorphous oxides were 0.9 eV from measured absorption, photoemission and detrapping energies (root mean square), which misses our bar of 0.6, though an absorption also has the attraction that these leave out. The error in a change was 1.2 eV, against 2.1 for predicting none. HSE06's thermodynamic levels in two silicate glasses failed against redox potentials in melts: under 80% of pairs were in order, and changes were worse than predicting none. A melt compensates each charge and these cells don't, and the errors follow the defect's charge, by about 1 eV for each unit.", "warnings": ["Where a relaxed state has an unpaired hole on the film's anions, its spin was only tried parallel to the 4f shell's.", "Some of these results are doubtful; see the notes after them."], "definitions": "A level is the Fermi level at which two relaxed charges are equal in energy, whatever barrier lies between them. A vertical level keeps the atoms of its first charge, and has no attraction between electron and hole. Each method's edges are its own highest filled and lowest empty levels of the same cell with nothing added. They can be tail states, and they and the film's own traps can lie on the miscoordinated atoms that a fast quench leaves. U is the level at which a charge gains an electron less that at which it loses one. It is given only at sites where every carrier is on or beside the defect, and the spin on the Gd changes in both steps with no bond between anions made or broken, so its mean needn't be the difference of the mean levels. A carrier counts as spread if under about half of it lies in a sphere of 15 atoms' volume. So small a cell can't hold a shallow, hydrogen-like state. A state with no unpaired electron is spin-restricted. Each method has its own state of each charge, which is the lowest that it found, except that one with a spread carrier has to be 0.7 eV lower to count, and one with a carrier trapped elsewhere 0.5 eV. Charges that weren't tried can be lower, as the film itself can trap further carriers. A bond is any contact within 0.45 Å of the covalent radii's sum that no third atom bridges at over 80°. Formation energies have the Fermi level at the method's own valence edge, and exchange atoms with hcp Gd and Si. They leave out what the glass itself gained, where undoing the defect shows a gain. If the Gd held all the change, its formal valence would be the charge plus 4. An atom's spin or share is that in its Voronoi cell.", "charges_tried": ["0", "−1"], "site": "3 of 6", "place_angstrom": [5.14, 1.8, 2.71], "bonds_of_the_Si_that_was_there_in_r2scan": "O at 1.61, O at 1.62, O at 1.62, O at 1.64 Å", "the_host_cells_atoms_by_number_of_bonds_in_r2scan": {"O": {"2": 72}, "Si": {"4": 36}}, "structure_before_relaxing_made_from_the_r2scan_host": {"lattice_angstrom": [[11.573, 0.278, -0.173], [0.278, 11.647, -0.398], [-0.173, -0.398, 12.012]], "positions_angstrom": {"O1": [11.55, 1.8, 0.83], "O2": [6.22, 11.76, 7.34], "O3": [9.06, 4.94, 7.55], "O4": [9.46, 1.67, 4.5], "O5": [2.82, 9.29, 10.07], "O6": [7.83, 0.16, 9.58], "O7": [5.97, 9.45, 3.18], "O8": [5.04, 8.09, 9.3], "O9": [9.36, 8.62, 0.98], "O10": [10.92, 0.62, 6.37], "O11": [7.13, 5.08, 9.16], "O12": [0.29, 8.32, 0.13], "O13": [6.18, 2.17, 6.28], "O14": [11.46, 4.52, 8.47], "O15": [6.84, 6.25, 6.73], "O16": [9.42, 6.23, 2.07], "O17": [9.95, 2.42, 8.13], "O18": [7.97, 3.73, 5.26], "O19": [4.25, 6.67, 6.3], "O20": [4.4, 7.66, 2.12], "O21": [3.64, 11.32, 11.55], "O22": [7.16, 9.54, 8.37], "O23": [1.06, 10.72, 11.32], "O24": [9.03, 8.34, 3.58], "O25": [0.81, 1.28, 8.5], "O26": [10.84, 4.31, 1.14], "O27": [2.21, 3.88, 9.85], "O28": [11.27, 8.5, 5.04], "O29": [9.69, 3.98, 3.41], "O30": [7.28, 8.12, 10.61], "O31": [9.84, 0.25, 11.17], "O32": [7.1, 7.46, 2.0], "O33": [9.38, 9.54, 9.69], "O34": [6.67, 11.41, 4.75], "O35": [1.03, 6.26, 1.43], "O36": [5.77, 2.05, 1.22], "O37": [2.91, 9.65, 0.79], "O38": [0.55, 5.64, 10.83], "O39": [10.62, 11.47, 8.32], "O40": [3.7, 2.53, 2.79], "O41": [3.81, 9.52, 7.5], "O42": [4.88, 0.26, 3.14], "O43": [10.87, 10.9, 0.81], "O44": [11.3, 9.16, 2.58], "O45": [2.97, 0.24, 9.46], "O46": [2.83, 4.79, 7.46], "O47": [3.2, 2.32, 7.94], "O48": [2.83, 7.27, -0.07], "O49": [8.33, 0.5, 6.56], "O50": [5.54, 6.06, 10.92], "O51": [5.14, 8.74, -0.09], "O52": [2.07, 9.24, 5.57], "O53": [10.55, 3.68, 5.95], "O54": [6.18, 2.53, 3.71], "O55": [4.28, 10.4, 4.9], "O56": [2.76, 7.27, 8.41], "O57": [4.34, 1.89, 10.96], "O58": [8.51, 7.28, 8.47], "O59": [1.81, 7.33, 3.75], "O60": [1.57, 6.69, 6.22], "O61": [5.64, 11.17, 9.85], "O62": [9.91, 10.68, 4.3], "O63": [0.06, 3.0, 11.02], "O64": [4.72, 4.18, 9.17], "O65": [2.75, 4.99, 2.92], "O66": [5.87, 7.0, 4.3], "O67": [11.7, 5.56, 3.37], "O68": [1.82, 3.33, 1.11], "O69": [5.49, 4.56, 5.28], "O70": [2.43, 0.01, 6.89], "O71": [6.23, 3.59, 11.29], "O72": [4.28, 4.17, 0.85], "Si73": [10.28, 3.91, 7.55], "Si74": [9.55, 11.15, 9.48], "Si75": [2.54, 10.13, 11.44], "Si76": [1.23, 6.99, 0.02], "Si77": [10.85, 9.31, 1.02], "Si78": [2.36, 0.97, 8.18], "Si79": [3.82, 8.29, 0.74], "Si80": [5.73, 7.65, 10.69], "Si81": [1.28, 7.89, 5.18], "Si82": [9.57, 0.42, 5.51], "Si83": [10.37, 9.19, 3.91], "Si84": [8.11, 8.6, 9.3], "Si85": [7.85, 5.89, 7.96], "Si86": [3.59, 8.6, 8.82], "Si87": [5.63, 6.13, 5.65], "Si88": [6.75, 11.07, 8.69], "Si89": [8.7, 7.67, 2.13], "Si90": [5.91, 4.7, 10.13], "Si91": [0.65, 4.19, 10.08], "Si92": [2.87, 6.34, 7.09], "Si93": [5.47, 10.8, 3.89], "Si94": [10.89, 1.11, 7.92], "Si95": [5.82, 7.87, 2.92], "Si96": [3.24, 10.19, 6.12], "Si97": [6.72, 0.65, 6.44], "Si98": [4.03, 0.35, 10.66], "Si99": [0.32, 3.05, 0.6], "Si100": [9.45, 3.27, 4.8], "Si101": [10.43, 5.05, 2.49], "Si102": [5.29, 3.13, 0.09], "Si103": [1.47, 5.98, 2.95], "Si104": [3.26, 3.78, 8.63], "Si105": [3.12, 3.77, 1.92], "Si106": [6.44, 3.27, 5.12], "Si107": [11.2, 0.36, 0.21], "Gd108": [5.14, 1.8, 2.71]}}, "gap_in_hse06_ev": 7.48, "gap_in_r2scan_ev": 6.37, "levels": [{"charges": "0/−1", "above_valence_edge_in_hse06_ev": 1.93, "below_conduction_edge_in_hse06_ev": 5.55, "above_valence_edge_in_r2scan_ev": 1.23, "notes_on_hse06": ["Here the spin changes on the atoms beside the Gd, and hardly on the Gd itself."]}], "vertical_levels": [{"from_charge": "0", "to_charge": "−1", "above_valence_edge_in_hse06_ev": 3.73, "below_conduction_edge_in_hse06_ev": 3.75}, {"from_charge": "−1", "to_charge": "0", "above_valence_edge_in_hse06_ev": 0.89, "below_conduction_edge_in_hse06_ev": 6.59}], "states_in_hse06": [{"charge": "0", "unpaired_electrons": 8, "carriers": "on or beside the defect", "lowest_of_the_charges_tried_at_fermi_levels": "below 1.93 eV", "formation_energy_in_r2scan_ev": 1.98, "bonds_of_the_added_Gd": "O at 2.14, O at 2.15, O at 2.17, O at 2.26, O at 2.62 Å", "atoms_with_most_spin": [{"atom": "Gd108", "spin": 6.96}, {"atom": "O40", "spin": 0.67, "from_the_added_atom_angstrom": 2.3, "bonds": "Si at 1.66, Gd at 2.26 Å"}, {"atom": "O54", "spin": 0.29, "from_the_added_atom_angstrom": 2.2, "bonds": "Si at 1.61, Gd at 2.15 Å"}], "unpaired_electrons_tried_in_either_method": [8], "starts": {"HSE06": 3, "r²SCAN": 9}, "largest_force_ev_per_angstrom": 0.023, "relaxed_positions_of_atoms_that_moved_over_0.15_angstrom": {"O2": [6.19, 11.67, 7.21], "O4": [9.27, 1.7, 4.56], "O5": [2.63, 9.18, 10.2], "O7": [6.25, 9.15, 3.66], "O8": [4.96, 8.32, 9.37], "O13": [6.41, 2.16, 6.28], "O15": [6.91, 6.44, 6.73], "O18": [7.95, 3.9, 5.17], "O20": [4.48, 7.77, 2.23], "O29": [9.8, 3.87, 3.39], "O34": [6.36, 11.62, 4.51], "O36": [6.1, 1.96, 0.76], "O40": [3.71, 2.48, 2.94], "O41": [3.33, 9.41, 7.65], "O42": [4.31, -0.64, 3.21], "O46": [2.74, 4.78, 7.31], "O48": [2.89, 7.29, 0.07], "O49": [8.22, 0.16, 6.38], "O50": [5.43, 6.15, 10.78], "O52": [1.98, 9.37, 5.39], "O54": [5.96, 2.87, 3.74], "O55": [4.5, 9.97, 5.37], "O56": [2.82, 7.05, 8.64], "O57": [4.22, 1.96, 10.86], "O60": [1.59, 6.92, 6.38], "O61": [5.63, 11.28, 9.74], "O62": [10.01, 10.72, 4.11], "O63": [0.2, 2.96, 11.07], "O64": [4.69, 4.27, 8.98], "O66": [5.82, 6.67, 4.27], "O68": [1.91, 3.17, 1.21], "O69": [5.45, 4.53, 5.73], "O71": [6.16, 3.68, 11.1], "O72": [4.4, 4.03, 0.89], "Si86": [3.42, 8.52, 8.97], "Si90": [5.84, 4.8, 9.99], "Si93": [5.32, 10.4, 4.07], "Si95": [5.9, 7.71, 3.03], "Si96": [3.15, 10.1, 6.21], "Si97": [6.66, 0.59, 6.3], "Si102": [5.37, 3.09, -0.06], "Gd108": [5.47, 1.1, 2.62]}}, {"charge": "−1", "unpaired_electrons": 7, "carriers": "on or beside the defect", "lowest_of_the_charges_tried_at_fermi_levels": "above 1.93 eV", "formation_energy_in_r2scan_ev": 3.21, "correction_included_in_hse06_ev": 0.23, "bonds_of_the_added_Gd": "O at 2.11, O at 2.13, O at 2.19, O at 2.22, O at 2.80 Å", "atoms_with_most_spin": [{"atom": "Gd108", "spin": 6.99}], "unpaired_electrons_tried_in_either_method": [7], "starts": {"HSE06": 1, "r²SCAN": 10}, "largest_force_ev_per_angstrom": 0.049, "relaxed_positions_of_atoms_that_moved_over_0.15_angstrom": {"O4": [9.32, 1.7, 4.62], "O5": [2.61, 9.13, 10.23], "O7": [6.26, 9.16, 3.72], "O8": [4.95, 8.29, 9.4], "O13": [6.47, 2.18, 6.4], "O15": [6.9, 6.42, 6.75], "O18": [8.02, 3.92, 5.31], "O20": [4.47, 7.79, 2.27], "O34": [6.33, 11.62, 4.61], "O36": [6.01, 1.93, 0.8], "O40": [3.35, 2.36, 2.66], "O41": [3.28, 9.36, 7.67], "O42": [4.25, -0.67, 3.31], "O46": [2.73, 4.73, 7.35], "O48": [2.86, 7.27, 0.14], "O49": [8.23, 0.15, 6.42], "O50": [5.45, 6.13, 10.8], "O52": [2.0, 9.32, 5.38], "O54": [6.2, 2.72, 3.83], "O55": [4.53, 9.91, 5.45], "O56": [2.83, 7.0, 8.66], "O57": [4.22, 1.93, 10.83], "O59": [1.81, 7.17, 3.84], "O60": [1.6, 6.88, 6.4], "O62": [10.04, 10.72, 4.16], "O64": [4.66, 4.26, 9.02], "O66": [5.83, 6.67, 4.28], "O67": [11.75, 5.4, 3.36], "O68": [1.77, 3.5, 0.9], "O69": [5.5, 4.49, 5.7], "O71": [6.15, 3.65, 11.12], "Si79": [3.84, 8.35, 0.89], "Si86": [3.4, 8.48, 9.0], "Si90": [5.83, 4.77, 10.02], "Si93": [5.33, 10.4, 4.14], "Si95": [5.9, 7.73, 3.07], "Si96": [3.15, 10.05, 6.23], "Si102": [5.33, 3.07, -0.04], "Gd108": [5.15, 1.26, 2.69]}}], "notes_on_the_results": {"warnings": ["HSE06 often shares a hole between two O in silica, as at five of our six sites of Al there, where spin resonance finds it on one."]}}